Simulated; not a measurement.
{"formula": "Sr2GeS4", "space_group": "Pnma", "property": "spin–orbit splittings at the band edges", "method": {"name": "r²SCAN with spin–orbit coupling", "program": "dft", "known_error": "In our tests on 11 semiconductors with no atom heavier than tellurium, r²SCAN's split-off energies were typically 5% under the measured ones (in Carrier and Wei, arXiv:cond-mat/0403409), while its gaps are usually too narrow, and its spin splittings have had only one test against measurement (Sakano et al., arXiv:1205.3005)."}, "notes": ["The bands, and so the gap, were made self-consistent with spin–orbit coupling, with no atom moved.", "The crystal has an inversion, which with time reversal keeps every level twofold, so no band's spins are split.", "The remaining notes are on the crystal's structure and ground state.", "The gap in r²SCAN+rVV10 is typically 20 to 30% too narrow, by our tests."], "caution": "The crystal's structure or ground state is in some doubt; see the notes after the results.", "structure": {"cell": {"a": 8.756, "b": 6.665, "c": 11.897}, "sites": [["Sr", "4c", 0.0562, 0.25, 0.1617], ["Sr", "4c", 0.3606, 0.25, 0.895], ["Ge", "4c", 0.2589, 0.25, 0.5559], ["S", "4c", 0.0025, 0.25, 0.8916], ["S", "4c", 0.2326, 0.25, 0.3726], ["S", "8d", 0.1465, 0.5179, 0.6202]], "relaxed_in": "r²SCAN+rVV10", "starting_structure": "a calculated one from the Open Quantum Materials Database"}, "values": {"r²SCAN_gap_without_the_coupling_eV": 2.67, "r²SCAN_gap_with_the_coupling_eV": 2.66, "valence_top_at": "Γ", "conduction_bottom_at": "Γ", "valence_spin_splitting_meV": 0, "valence_spin_splitting_coefficient_α_eV_Å": 0, "conduction_spin_splitting_meV": 0, "conduction_spin_splitting_coefficient_α_eV_Å": 0}, "ground_state": {"method": "r²SCAN+rVV10", "program": "dft", "energy_above_hull_meV_per_atom": 52, "magnetic_order": "none"}, "notes_on_the_results": {"notes": ["Without the coupling, neither edge is a threefold level that lies clear of the other bands, so no split-off energy is given.", "The remaining notes are on the crystal's structure and ground state.", "The crystal's relaxation moved far from the starting structure.", "The crystal lies 52 meV per atom above another structure of this formula, one from the Materials Project in space group P2_1/m."]}, "run_times": {"this_property": ["r²SCAN single point (28 atoms, 18 k-points): 23 s on 4 vCPUs (Intel Xeon).", "r²SCAN single point (28 atoms, 72 k-points): 16 s on 16 vCPUs (Intel Xeon).", "r²SCAN single point with band energies (28 atoms, 18 k-points, bands at 38 k-points): 23 s on 16 vCPUs (Intel Xeon).", "r²SCAN single point with band energies (28 atoms, 18 k-points, bands at 4 k-points): 33 s on 4 vCPUs (Intel Xeon).", "r²SCAN+SOC single point with band energies (28 atoms, 18 k-points, with a search for the band edges over many further k-points): 38 s on 16 vCPUs (Intel Xeon).", "Together these used 24 vCPU-minutes."]}}